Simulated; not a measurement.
{"formula": "C20H13BrO2S", "space_group": "P-1", "property": "refractive index and optical absorption", "method": {"name": "r²SCAN+rVV10 by independent particles, moved to HSE06's gap, without excitons, local fields, phonons or spin–orbit coupling", "program": "dft", "known_error": "In our tests on three crystals of molecules or rare-gas atoms the refractive index was 6 to 9% too high, partly because their relaxed cells are denser than the measured ones."}, "notes": ["Local fields, which are strong in a molecule or a molecular ion, would lower the index most along its bonds, and can halve the birefringence, though they hardly changed a carbonate's.", "The onsets rest on HSE06's gap, which is too narrow in such crystals, and leave out excitons, which lower a real edge and so take back much of that error, or reverse it. In our two tests, that gap lay 0.3 and 0.4 eV above the measured edge of absorption.", "Coordinates of k are in the reciprocal axes of the conventional cell.", "The remaining notes are on the crystal's structure and ground state.", "In a crystal of molecules, the gap in r²SCAN+rVV10 was typically 35 to 45% narrower than by G₀W₀ in our tests."], "structure": {"cell": {"a": 8.174, "b": 9.217, "c": 11.513, "alpha": 73.38, "beta": 83.54, "gamma": 68.18}, "sites": [["C", "2i", -0.01, -0.0019, 0.193], ["C", "2i", 0.0217, 0.5578, 0.6903], ["C", "2i", 0.0548, 0.9285, 0.7124], ["C", "2i", 0.0767, 0.3018, 0.2767], ["C", "2i", 0.1089, 0.5169, 0.1368], ["C", "2i", 0.1422, 0.0218, 0.86], ["C", "2i", 0.1398, 0.5205, 0.5906], ["C", "2i", 0.1505, 0.6422, 0.4876], ["C", "2i", 0.161, 0.348, 0.1632], ["C", "2i", 0.1686, 0.6097, 0.0374], ["C", "2i", 0.2264, 0.8788, 0.6674], ["C", "2i", 0.2466, 0.3593, 0.5964], ["C", "2i", 0.2667, 0.604, 0.3944], ["C", "2i", 0.2738, 0.2669, 0.0829], ["C", "2i", 0.2843, 0.5285, 0.9593], ["C", "2i", 0.3146, 0.9701, 0.8176], ["C", "2i", 0.357, 0.8997, 0.7211], ["C", "2i", 0.3328, 0.3606, 0.983], ["C", "2i", 0.3632, 0.3219, 0.503], ["C", "2i", 0.3744, 0.4442, 0.4017], ["H", "2i", 0.0654, 0.7671, 0.4788], ["H", "2i", 0.1115, 0.079, 0.9339], ["H", "2i", 0.1262, 0.957, 0.1629], ["H", "2i", 0.1303, 0.7394, 0.0206], ["H", "2i", 0.2388, 0.2638, 0.6749], ["H", "2i", 0.2734, 0.7003, 0.3162], ["H", "2i", 0.2576, 0.8246, 0.5918], ["H", "2i", 0.3142, 0.1372, 0.0992], ["H", "2i", 0.3369, 0.5953, 0.8808], ["H", "2i", 0.4155, 0.9887, 0.8581], ["H", "2i", 0.4474, 0.1965, 0.5115], ["H", "2i", 0.4665, 0.4166, 0.3287], ["H", "2i", 0.4915, 0.8642, 0.6876], ["O", "2i", -0.004, 0.5734, 0.2235], ["O", "2i", 0.2869, -0.0025, 0.317], ["S", "2i", 0.1131, 0.0979, 0.3588], ["Br", "2i", 0.5099, 0.7439, 0.1277]], "relaxed_in": "r²SCAN+rVV10", "starting_structure": "a measured one from the Crystallography Open Database"}, "values": {"refractive_index_at_long_wavelengths": 1.92, "electronic_permittivity": 3.68, "refractive_index_at_589_nm": 2.01, "refractive_index_at_589_nm_by_polarisation": {"at 36° from a": 1.73, "at 23° from b": 1.92, "at 40° from c": 2.34}, "birefringence_at_long_wavelengths": 0.476, "birefringence_at_589_nm": 0.608, "abbe_number": 11, "onset_of_direct_absorption_at_1_per_μm_eV": 3.4, "onset_above_band_gap_eV": 0.05, "onset_of_direct_absorption_at_10_per_μm_eV": 3.4, "direct_absorption_at_589_nm_per_μm": 0, "efficiency_of_an_ideal_solar_cell_0.5_μm_thick_by_direct_absorption_percent": 1.7}, "ground_state": {"method": "r²SCAN+rVV10", "program": "dft", "energy_above_hull_meV_per_atom": 247, "magnetic_order": "none"}, "notes_on_the_results": {"notes": ["Every transition is moved up by 0.65 eV, which makes the least direct gap 3.40 eV, as in HSE06. The band gap in HSE06 is 3.35 eV, and without phonons nothing is absorbed between the two.", "The transition across r²SCAN+rVV10's least direct gap, at the zone-boundary point k = (0, 0.5, 0), is allowed: its Kane energy 2|p|²/m is 1.31 eV, as a mean over polarisations.", "Some polarisation reaches 1 per μm at 3.40 eV, and at 4.06 eV all of them do, a spread of 0.66 eV. The first polarisation lies at 36° from c and the last at 28° from a, 69° apart.", "Up to 10 eV, the mean ε₂, smoothed by 0.1 eV, has peaks of 3.7 at 3.5 eV, 5.7 at 5.9 eV, 1.2 at 7.6 eV and 2.2 at 9.4 eV.", "The remaining notes are on the crystal's structure and ground state.", "Its volume ends 7% smaller than in the measured structure from which it began. The calculation leaves out thermal and zero-point expansion."]}, "run_times": {"this_property": ["HSE06 single point with band energies (74 atoms, 12 k-points, bands at 9 k-points): 54 s on 32 vCPUs (Intel Xeon).", "r²SCAN+rVV10 single point with independent-particle optics (74 atoms, 24 k-points, 12-point k-mesh for the optics, 301 bands, k·p interpolation between the k-points): 92 s on 16 vCPUs (Intel Xeon).", "r²SCAN+rVV10 single point with independent-particle optics (74 atoms, 24 k-points, 1 k-point for the optics, 105 empty bands): 57 s on 16 vCPUs (Intel Xeon).", "Together these used 69 vCPU-minutes."]}}